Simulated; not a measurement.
{"what": "Modifying a surface, as before an etch: added HF, on hydroxylated MgO(111), with 13.1 bridging OH per nm²", "coverage": "1 HF molecule in the cell, which is 1.1 per nm², or 1/12 for each (1×1) cell of the unreconstructed face", "series": "The coverage changes, through 1, 2, 4, 6 and 8 in the cell.", "method": "Plane-wave PAW DFT in our DFT code, with a smooth cutoff centred on 570 eV, a Γ-centred 2×2 mesh, a dipole correction, and Gaussian smearing of 0.02 eV, extrapolated to zero. Slabs and gases were relaxed in r²SCAN+rVV10. RPBE, rev-vdW-DF2 and HSE06 are single points on the r²SCAN+rVV10 structures and lattice, and of those only rev-vdW-DF2 has dispersion. The cell keeps the untreated lattice, so a modified layer can be strained. Energies have no zero-point, thermal or spin–orbit terms, and none is a barrier. Each slab's energy had a search for lower electronic states, spin-polarised ones included (a lighter one in HSE06). Each gas is the lowest of a few shapes, in each functional's own lowest spin, which needn't be the measured ground state.", "starting_surface": "Mg₃₆H₂₄O₄₈, over 91.5 Å². The slab was cut from the bulk crystal, with 3 layers of Mg, of which the lowest is held. Both its outer planes are of OH.", "search": "Basin hopping with short anneals, on the learned potentials PET-MAD-XS and PET-MAD-S (1.6), which have no spin, tried 4,374 structures, with the added atoms on the surface, in its bonds and beneath it. The lowest structures with other added elements were also tried here, first on a learned potential. The surface's own atoms could move, but none was added or lost. A structure didn't count if a molecule had come off (but for a hydride that hydrogen bonds hold), if two like added atoms had bonded, if one lay among the held atoms, or if it stood over 6 Å above the starting top. DFT calculated 6 of them and relaxed 5, with PET-MAD-S choosing the optimiser's steps. The lowest in this cell needn't be the real surface's form, nor one that it can reach.", "known_errors": "This surface's values haven't been checked against measurements. On elemental metals, r²SCAN+rVV10 overbound 14 measured adatoms by a mean 12% of their bonds (0.41 eV), and RPBE erred by 5%. Against nine measured enthalpies of reactions among main-group gases, the bare electronic energies were off by a mean 2% (0.16 eV) in r²SCAN+rVV10, 8% in RPBE, 5% in rev-vdW-DF2 and 2% in HSE06. Against four of tungsten's fluorides, which also lack spin–orbit coupling, r²SCAN+rVV10 overbound by a mean 7% (0.9 eV). Removal energies haven't been checked against measurements, and aren't etch rates. They can jump by several eV between coverages, with how well the hole heals. Of about 1,600 whose remaining atoms another calculation also reached, a fifth were over 10% lower with the rest in its lowest known form. RPBE's removal energies can be far below the others'. In one test each on Si, TiN and HfO₂, relaxing the slabs in RPBE at its own volume raised them by 1, 5 and 19% (up to 0.65 eV), which closed under a fifth of that difference. A second search, twice as hard and from another seed, ended over 0.05 eV a cell above or below the first in 3 of 78 plain overlayers, and in 33 of 76 rebuilt layers. Those 33 differed by a median 3% of the mean reaction energy (0.04 eV), and four by over 10%. On the same structures and one k-point, VASP differed from our DFT code by a mean 0.7% in both 173 reaction energies (0.01 eV) and 100 removal energies (0.03 eV). Lower structures can still have been missed. A rebuilt layer's shift of levels depends on the structure that its search ended in, which all the methods share. In 76 such layers a second search moved it by a mean 22% (0.24 eV) in r²SCAN+rVV10, and by up to 2 eV, with a change of sign. It moved 78 plain overlayers' shifts by a mean 4%, and seven of those by 0.05 to 0.5 eV.", "lowest_structure_in_r²SCAN+rVV10": "Back bonds broken in the cell: 3 (3 of them to the starting surface's bridging OH, NHₓ or F). Added atoms that lie beneath a neighbour, other than H on N, O or a halogen: 0. Still whole: 0 of the 1 HF. Formed, and still on the surface: 1 H₂O.", "reaction_energies_eV (negative is downhill)": [{"reaction": "HF(g) → HF(surface, split or whole)", "mean_from_the_starting_surface": {"r²SCAN+rVV10": -1.55, "RPBE": -1.32, "rev-vdW-DF2": -1.48, "HSE06": -1.42}, "methods_on_its_sign": "they agree"}], "taking_off_an_atom": {"about": "The energy to take one atom of the surface into the gas, alone or with ligands from within 5 Å. PET-MAD-S ranked up to 12 unlike atoms that have enough within that reach, mostly with only their own and the nearest others, and DFT relaxed what the easiest of those left behind. That had no further search, so each value is an upper bound on its reaction's energy in this cell. A lone atom was taken from a modified site. Bonds and moves are net changes, since a like atom can drop into the hole. Only these products were tried.", "from_this_surface": [{"leaves_as": "H₂O(g)", "its_unpaired_electrons_in_r²SCAN+rVV10": 0, "energy_eV": {"r²SCAN+rVV10": 0.62, "RPBE": 0.28, "rev-vdW-DF2": 0.57, "HSE06": 0.45}, "methods_on_the_sign": "they agree", "its_ligands": "It had 2 of its 2 ligands already.", "atoms_tried": 6, "largest_move_of_the_rest_Å": 0.09}]}, "the_modified_layer": {"about": "All in r²SCAN+rVV10, as means over each group. For the surface's own atoms, two numbers are the values before and after the modification. Bonds are judged by distance. A back bond joins two of the starting surface's atoms, other than H and terminal groups, and counts as broken once it's 25% longer or another atom has gone into it. ICOHP (more negative for a stronger covalent bond, and not a bond energy) and the bond order ICOBI come from our DFT code's own, still provisional projection, and compare only between bonds of the same elements. Bader's charges are left out where their basins are in doubt. Löwdin's depend on the projection, and show only trends. An H on an anion can lie near enough to Mg to count as bonded to it, here and in the removals, which is only a contact.", "added_atoms": [{"atoms": "1 F, bonded to 3 Mg", "height_over_those_Å": 1.07, "Bader_charge_e": -0.91, "Löwdin_charge_e": -0.73, "F–Mg": {"length_Å": 2.026, "ICOHP_eV": -1.16, "ICOBI": 0.09}}, {"atoms": "1 H, bonded to 1 O", "height_over_those_Å": 0.72, "Bader_charge_e": 0.56, "Löwdin_charge_e": 0.42, "H–O": {"length_Å": 0.959, "ICOHP_eV": -9.08, "ICOBI": 0.83}}], "lowest_and_highest_added_atom_over_the_starting_top_Å": [-0.99, 2.07], "mean_distance_to_the_nearest_like_added_atom_Å": {"H": 10.28, "F": 10.28}, "the_surface's_atoms": [{"atoms": "3 Mg, bonded to 1 F of the added atoms", "rise_Å": -0.04, "Bader_charge_e": [1.75, 1.75], "change_of_Löwdin_charge_e": 0.01, "back_bonds_an_atom": {"before": 6.0, "kept": 5.0, "broken": 1.0}, "kept_back_bonds": {"to": "O", "length_Å": [2.068, 2.051], "ICOHP_eV": [-1.42, -1.46], "ICOBI": [0.136, 0.142]}}, {"atoms": "1 lifted O, bonded to 1 H of the added atoms", "rise_Å": 2.31, "Bader_charge_e": [-1.43, -1.22], "change_of_Löwdin_charge_e": 0.32, "back_bonds_an_atom": {"before": 3.0, "kept": 0.0, "broken": 3.0}}], "broken_back_bonds_in_the_cell": 3, "held_by_hydrogen_bonds_alone": {"H₂O": 1}}, "levels_eV": {"about": "The edges are the highest filled and lowest empty levels on the mesh, from the vacuum over the top face. The whole slab's are often states of its untreated back, so the upper half's take only levels with a third or more of their weight above about the starting slab's middle, and can jump by 1 eV or more as a level crosses that share. They are a thin slab's, which may be surface states, and aren't the bulk's ionisation energy or electron affinity.", "edges": {"r²SCAN+rVV10": {"before": {"whole_slab": [-3.83, -0.58], "upper_half": [-3.83, -0.58]}, "after": {"whole_slab": [-4.3, -1.02], "upper_half": [-4.3, -0.66]}}, "HSE06": {"before": {"whole_slab": [-4.51, -0.66], "upper_half": [-4.51, -0.66]}, "after": {"whole_slab": [-5.0, -1.12], "upper_half": [-5.0, -0.76]}}}, "rise_of_the_vacuum_level_over_the_held_atoms'_potential": {"r²SCAN+rVV10": 0.46, "RPBE": 0.45, "rev-vdW-DF2": 0.44, "HSE06": 0.48}}, "other_structures": {"others_that_r²SCAN+rVV10_relaxed_to_within_0.01_to_0.2_eV_a_cell": 3, "some_with_other_sites_or_bonds (which needn't be the next lowest)": [{"r²SCAN+rVV10_energy_above_this_one_eV_a_cell": 0.67, "added_atoms": "1 F bonded to 1 H; 1 H bonded to 1 F. Broken bonds of the surface's own: 0."}]}, "structure": {"about": "Relaxed in r²SCAN+rVV10, in Cartesian Å, and without its 60 deepest atoms.", "cell": [[10.276, 0.0, 0.0], [-5.138, 8.899, 0.0], [0.0, 0.0, 28.0]], "added": ["H 0.49 7.96 12.97", "F 0.85 7.42 9.91"], "others": ["O 0.21 8.53 12.25", "H 0.48 8.07 11.43", "H 0.88 1.46 10.90", "H 5.99 4.42 10.90", "H 8.54 2.95 10.90", "H -4.26 7.43 10.90", "H 3.46 2.90 10.89", "H 0.86 4.48 10.89", "H 3.39 5.94 10.89", "H 8.46 0.01 10.89", "H -1.68 6.02 10.89", "H 5.94 1.34 10.89", "H -1.56 8.86 10.89", "O 0.85 1.48 9.95", "O 5.99 4.45 9.95", "O 8.56 2.96 9.95", "O 6.00 7.41 9.95", "O 3.42 2.96 9.94", "O 0.86 4.48 9.94", "O 3.40 5.94 9.94", "O -1.69 8.88 9.94", "O 5.99 1.45 9.94", "O 3.39 8.88 9.94", "O -1.69 5.95 9.94", "Mg -3.42 8.90 8.90", "Mg 6.84 2.95 8.90", "Mg 4.28 4.45 8.89", "Mg 1.71 2.97 8.89", "Mg 9.42 1.48 8.89", "Mg -3.42 5.93 8.89", "Mg -0.86 4.44 8.89", "Mg 4.28 7.41 8.89", "Mg 4.28 1.48 8.88", "Mg 1.71 5.93 8.86", "Mg 6.85 0.01 8.84", "Mg -0.87 7.42 8.84", "O 5.13 8.90 7.67", "O 7.71 4.45 7.67", "O 0.00 2.96 7.67", "O 5.14 5.93 7.67", "O 2.57 1.48 7.66", "O 5.14 2.96 7.66", "O 0.00 5.93 7.66", "O 2.56 7.41 7.66", "O 2.57 4.45 7.66", "O 7.70 1.48 7.65", "O -2.57 7.41 7.65", "O 0.00 8.89 7.65"]}, "run_times": ["r²SCAN+rVV10 relaxation of the starting surface in our DFT code, with other functionals' single points (108 atoms): 1,101 s on 16 vCPUs (Intel Xeon).", "r²SCAN+rVV10 relaxations of a gas in our DFT code, with other functionals' single points, 2 runs (2 to 3 atoms): 800 to 1,851 s each on 8 vCPUs (AMD EPYC).", "relaxations with the treatment undone, on the learned potential PET-MAD-S (1.6): 78 s on 16 vCPUs (Intel Xeon).", "HSE06 single points in our DFT code, from r²SCAN+rVV10's states, 2 runs (108 to 110 atoms): 706 to 1,321 s each on 32 vCPUs (AMD EPYC 9755, Intel Xeon).", "basin hopping on the learned potentials PET-MAD-XS and PET-MAD-S (1.6), 2 runs (110 atoms): 997 to 1,430 s each on 16 vCPUs (AMD EPYC, Intel Xeon).", "r²SCAN+rVV10 relaxations of a coverage's candidates in our DFT code, with other functionals' single points (110 atoms): 1,293 s on 16 vCPUs (AMD EPYC).", "relaxations with a learned potential, and not DFT (110 atoms): 2 s on one shared H100.", "r²SCAN+rVV10 relaxations of the surfaces that products leave behind, in our DFT code, with other functionals' single points (107 atoms): 353 s on 16 vCPUs (Intel Xeon)."]}